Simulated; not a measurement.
{"material": "I4/mmm TaNi₂(001) on Fm-3m HoTe(100)", "family": "joints between two conductors", "design": {"substrate": "HoTe", "film": "TaNi2", "fit": 1}, "method": "One abrupt interface between two stoichiometric slabs in vacuum, at 0 K, with the film strained to the substrate. Indices are on the axes of each space group's standard setting. Each crystal was relaxed beforehand in r²SCAN+rVV10 in VASP. The learned potential PET-MAD ranked its faces and endings, and with D3 chose the arrangement, and but for magnetic metals and some other magnets set the film's thinning and inner displacements and each slab's far face, which DFT holds as they are. r²SCAN+rVV10 in our DFT code (PAW, 480 eV, dipole correction) relaxed up to 6 Å on each side of the interface, and the same atoms of each slab alone, for up to three pairs of endings. The values are those of the pair with the highest work of separation less the cost of its two cuts, which is the potential's less what the bare slabs gain in DFT.", "check_against_measurements": {"summary": "The works were compared with published values for 30 pairs. The 6 pairs of solid elements, whose values rest on estimated surface energies, were 0.27 J/m² off (root mean square), but the 24 of a metal on a carbide, nitride or boride, mostly measured as liquid drops and then raised by 28% (the median by which the solid metals' calculated surface energies exceed their liquids' measured surface tensions), were 1.3 J/m² too high on average, and their differences hardly beat predicting none (1.15 against 1.26 J/m²). The work functions of 41 faces, nearly all of elements, were 0.31 eV off, and 0.11 eV too low on average. Works between other compounds, and the distance, are unchecked. About a fifth of the library was added after this comparison: most of its magnets, ordered alloys and semimetals, every crystal of over 24 atoms, and those with Pr, Nd or a noble gas.", "properties": {"work of separation": {"bar": "missed, with an error in a change of 1.18 J/m², against a bar of 0.45 and 1.44 for predicting no change", "least_change_taken_as_resolved": "1.45 J/m²"}, "contact potential": {"bar": "missed, with an error in a change of 0.41 eV, against a bar of 0.30 and 0.82 for predicting no change", "least_change_taken_as_resolved": "0.45 eV"}}}, "known_limit": "Where our DFT code holds a lanthanide's 4f shell in the core, it uses pslibrary's PAW files with an added f projector. That projector was set by agreement with VASP, so a repeat in VASP isn't wholly independent.", "warnings": ["The 4f electrons of Ho are held in the core, as for a trivalent atom, by pslibrary's PAW files with an added f projector that was set by agreement with VASP.", "Nothing tests how far the two crystals would react in time, or whether this interface could be grown. Other faces, endings or oxygen contents can give very different values."], "substrate": {"formula": "HoTe", "space_group": "Fm-3m", "lattice_lengths_A": [6.089, 6.089, 6.089], "face": "(100)", "cells_in_the_ending": 1, "outer_planes_before_relaxing": "HoTe, HoTe at 3.0 Å", "on_the_relaxed_bare_face": "each element's outermost atom lies at a depth of 0.0 Å for Te and 0.7 Å for Ho", "bare_work_function_eV": 3.33}, "film": {"formula": "TaNi2", "space_group": "I4/mmm", "lattice_lengths_A": [3.135, 3.135, 7.807], "face": "(001)", "cells_in_the_ending": 1, "outer_planes_before_relaxing": "Ni, Ta at 1.3 Å, Ni at 2.6 Å", "on_the_relaxed_bare_face": "each element's outermost atom lies at a depth of 0.0 Å for Ni and 1.3 Å for Ta", "note": "The lattice lengths are the unstrained crystal's, and the bare levels the strained film's.", "bare_work_function_eV": 5.14}, "fit": "2 cells of TaNi₂(001) on 1 of HoTe(100), with [110] along [011], in 18.5 Å² and 26 atoms; the film is strained by −2.9% and −2.9% in the plane and +2.3% along its normal", "values": {"work_of_separation_J_per_m2": 2.24, "shortest_distance_across_A": 2.64, "contact_potential_eV": 1.81}, "standard_errors": {}, "definitions": {"work_of_separation_J_per_m2": "The energy to part the interface into two relaxed slabs, with the film still strained.", "shortest_distance_across_A": "The shortest distance between an atom of the substrate and one of the film.", "contact_potential_eV": "The film's work function less the substrate's, on the bare faces that join."}, "search": ["the learned potential PET-MAD, with D3's dispersion, relaxed 32 placings, and has a work of separation of 2.11 J/m² for this one", "HoTe ends, before relaxing and in one cell of its face, in HoTe, HoTe at 3.0 Å", "TaNi₂ ends, before relaxing and in one cell of its face, in Ni, Ta at 1.3 Å, Ni at 2.6 Å", "the potential has no spin, and was given Y in place of Ho"], "other_endings": [], "bonding": "shortest distance across 2.64 Å (Ni–Te, the film's atom first); contacts within 1.17 times their covalent radii and 0.7 Å of both atoms' shortest: Ni–Te 10.8 per nm² at 2.64–2.66 Å, Ni–Ho 21.6 per nm² at 2.90–3.23 Å, Ta–Te 5.4 per nm² at 3.27 Å, Ta–Ho 5.4 per nm² at 3.55 Å", "structure": {"cell_A": [[4.305, 0.0, 0.0], [0.0, 4.305, 0.0], [0.0, 0.0, 35.84]], "symbols": "Ho Te Ho Te Ho Te Ho Te Ni Ta Ni Ni Ta Ni Ni Ta Ni Ni Ta Ni Ni Ta Ni Ni Ta Ni", "substrate_atoms": 8, "positions_from_the_learned_potential_A": [[2.16, 2.12, 7.43], [0.01, 4.27, 6.74], [0.01, 4.27, 9.85], [2.16, 2.12, 10.39], [2.15, 2.14, 13.54], [0.0, 4.29, 13.15], [4.23, 0.09, 16.29], [2.09, 2.24, 16.52], [3.98, 2.49, 29.1], [3.98, 0.33, 27.8], [3.99, 2.49, 26.39], [3.99, 0.34, 25.11], [3.99, 2.49, 23.77], [4.04, 0.25, 22.43], [3.93, 2.38, 21.14], [4.03, 0.27, 19.83], [3.9, 2.34, 18.43], [1.83, 0.33, 29.1], [1.83, 2.49, 27.8], [1.84, 0.34, 26.39], [1.84, 2.49, 25.11], [1.84, 0.34, 23.77], [1.79, 2.59, 22.42], [1.9, 0.46, 21.15], [1.8, 2.55, 19.8], [1.92, 0.49, 18.44]], "relaxed_positions_A": [[2.16, 2.12, 7.43], [0.01, 4.27, 6.74], [0.01, 4.27, 9.85], [2.16, 2.12, 10.39], [2.18, 2.11, 13.49], [0.03, 4.26, 13.1], [4.23, 0.07, 16.18], [2.11, 2.2, 16.39], [3.94, 2.49, 29.0], [3.94, 0.34, 27.69], [3.95, 2.49, 26.29], [3.95, 0.34, 25.01], [3.95, 2.49, 23.67], [3.97, 0.32, 22.31], [3.91, 2.46, 21.01], [3.98, 0.31, 19.71], [3.88, 2.44, 18.33], [1.79, 0.34, 29.0], [1.79, 2.49, 27.69], [1.79, 0.34, 26.29], [1.8, 2.5, 25.01], [1.8, 0.34, 23.67], [1.77, 2.52, 22.28], [1.83, 0.38, 21.01], [1.77, 2.52, 19.63], [1.84, 0.4, 18.33]], "largest_force_eV_per_A": 0.057}, "run_times": ["structure search with the learned potential PET-MAD and D3 (26 atoms): 100 s on 16 vCPUs (AMD EPYC).", "r²SCAN+rVV10 relaxation of a slab in our DFT code, 3 runs (8 to 26 atoms): 19 to 83 s each on 16 vCPUs (AMD EPYC).", "r²SCAN+rVV10 single point of a slab in our DFT code, 3 runs (8 to 26 atoms): 18 to 73 s each on 16 vCPUs (AMD EPYC)."]}